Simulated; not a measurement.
{"conductor": "Rh (fcc)", "space_group": "Fm-3m (225)", "shape": "a free-standing (110) film", "atoms_in_the_bare_cut's_repeat": "Rh22", "nominal_thickness_nm_at_r²SCAN's_lattice": 2.96, "series": ["The (110) films of Rh (fcc)", "Conductors' bare films of about 3 nm in thickness"], "about": "The ballistic conductance counts the channels that are open along the current, with the atoms at rest. It's the most that this perfect periodic structure could pass, with ideal contacts, and isn't a resistivity: a real line conducts far less once it's longer than a mean free path, and roughness can scatter its surface's states most.", "method": "Plane-wave PAW DFT in VASP, in r²SCAN, PBEsol, RPBE and PBEsol+SOC, at 450 eV, with the datasets Rh_pv, about 15 Å of vacuum and no dipole correction. The structure is r²SCAN's, and in PBEsol and RPBE it's scaled evenly to that method's own bulk volume, without being relaxed again. PBEsol+SOC adds spin–orbit coupling to PBEsol's converged potential, without further self-consistency. The self-consistent run, which gives the work function, has a Gaussian smearing of 0.06 eV, and k-points that span 60 Å or more. In its fixed potential we took the bands and their slopes at 204 k-points in r²SCAN. Our own script then continued each level linearly across its cell of that mesh, found the chemical potential at 300 K, and averaged the number of open channels over the electrons' energies. The bulk's values are calculated likewise, along the same direction. The nominal thickness is that of a layer that holds the conductor's atoms at the bulk's mean volume for an atom. The excess energy is at 0 K, over as much of the bulk crystal as its atoms make. 1 fΩ m² is 10⁻¹⁵ Ω m², and one quantum is 77.5 µS.", "structure_found_by": "It's a flat cut through the crystal. It keeps r²SCAN's bulk lattice along its plane, in the shortest repeat. PBEsol relaxed all its atoms, both as cut and from a shaken start with no symmetry. The shaken one ended no lower, to within 7 meV, so r²SCAN then relaxed the other. Longer repeats and other packings weren't searched, so it needn't be the lowest form, and a real film might reconstruct or break up. r²SCAN's relaxation has 0.1 eV of smearing, and k-points that span 40 Å or more. With those it also tried a start with parallel moments and one with mixed signs. The cell is 0.025 eV lower with moments, so it was relaxed again with them, and the other methods start from those. Each method's final run also started from larger moments, whose state is taken, with no further relaxation, if it's over 3 meV lower. Another magnetic order may be lower still.", "tests": "Our sums gave free electrons' exact conductance within 1% in one, two and three dimensions, but they can miscount at a node or a small gap, usually upwards, unless the mesh there is very fine. Several metals' bulk conductances are within about 1% of those that a second code, our DFT code, gave by another method, and CoSi's and CuAl2's within 3%. A finer mesh moved most tested bulks' by at most about 1%. In seven films, of Cu, Ru, Mo, NiAl, MoP, CoSi and NbAs, a cutoff of 600 eV, 5 Å more vacuum, denser k-points or a finer mesh for the bands moved r²SCAN's conductance by at most 1.1%, its excess energy by 0.4% and its work function by 0.03 eV (0.7%). ", "lab_check": "The conductance hasn't been checked against measurements. The work functions missed our check, on 24 clean faces of ten elements, in films of 1.5 nm or more, against Derry, Kern and Worth's recommended values (as arXiv:1902.07811 quotes them). On average r²SCAN's were 0.28 eV (5.9%) off, PBEsol's 0.20 eV (4.2%) and RPBE's 0.41 eV (8.7%), mostly too low, where our mark was 5%. Their changes between faces were 38 to 43% off, against a mark of 35%, though about 89% had the right sign.", "doubts": ["Some of these results are doubtful; see the notes after them."], "results": {"r²SCAN": {"ballistic_conductance_along": {"[1-10]": {"in_quanta_of_2e2_over_h_per_nm_of_width": 68.0, "per_area_of_the_cross_section_per_fOhm_m2": 1.78, "the_bulk's_per_fOhm_m2": 2.31, "over_the_bulk's": 0.77, "quanta_with_the_chemical_potential_shifted_by_eV": {"-0.2": 67.1, "-0.1": 68.4, "+0.1": 68.1, "+0.2": 67.9}, "percent_in_the_up_spin": 55, "conductivity_over_the_bulk's_if_all_states_had_one_lifetime": 0.65}, "[001]": {"in_quanta_of_2e2_over_h_per_nm_of_width": 58.8, "per_area_of_the_cross_section_per_fOhm_m2": 1.54, "the_bulk's_per_fOhm_m2": 2.38, "over_the_bulk's": 0.648, "quanta_with_the_chemical_potential_shifted_by_eV": {"-0.2": 57.0, "-0.1": 58.5, "+0.1": 60.2, "+0.2": 61.7}, "percent_in_the_up_spin": 61, "conductivity_over_the_bulk's_if_all_states_had_one_lifetime": 0.468}}, "density_of_states_at_the_chemical_potential_per_eV_and_atom_of_the_conductor": 1.27, "the_bulk's_density_of_states": 1.23, "work_function_eV": 4.52, "excess_energy_eV_per_atom": 0.15, "excess_energy_per_nominal_surface_J_m2": 2.58, "moments_in_the_atoms'_spheres_muB": {"least": -0.04, "most": 0.79, "sum": 2.62}}, "PBEsol": {"lengths_scaled_by": 0.9935, "ballistic_conductance_along": {"[1-10]": {"in_quanta_of_2e2_over_h_per_nm_of_width": 66.9, "per_area_of_the_cross_section_per_fOhm_m2": 1.76, "the_bulk's_per_fOhm_m2": 2.33, "over_the_bulk's": 0.758, "quanta_with_the_chemical_potential_shifted_by_eV": {"-0.2": 63.4, "-0.1": 64.7, "+0.1": 68.0, "+0.2": 71.6}, "conductivity_over_the_bulk's_if_all_states_had_one_lifetime": 0.613}, "[001]": {"in_quanta_of_2e2_over_h_per_nm_of_width": 57.9, "per_area_of_the_cross_section_per_fOhm_m2": 1.53, "the_bulk's_per_fOhm_m2": 2.39, "over_the_bulk's": 0.638, "quanta_with_the_chemical_potential_shifted_by_eV": {"-0.2": 49.6, "-0.1": 53.5, "+0.1": 62.6, "+0.2": 69.4}, "conductivity_over_the_bulk's_if_all_states_had_one_lifetime": 0.416}}, "density_of_states_at_the_chemical_potential_per_eV_and_atom_of_the_conductor": 1.38, "the_bulk's_density_of_states": 1.24, "work_function_eV": 4.72, "excess_energy_eV_per_atom": 0.163, "excess_energy_per_nominal_surface_J_m2": 2.84, "moments_in_the_atoms'_spheres_muB": "none"}, "RPBE": {"lengths_scaled_by": 1.0128, "ballistic_conductance_along": {"[1-10]": {"in_quanta_of_2e2_over_h_per_nm_of_width": 65.8, "per_area_of_the_cross_section_per_fOhm_m2": 1.7, "the_bulk's_per_fOhm_m2": 2.26, "over_the_bulk's": 0.752, "quanta_with_the_chemical_potential_shifted_by_eV": {"-0.2": 61.8, "-0.1": 63.6, "+0.1": 67.7, "+0.2": 71.4}, "conductivity_over_the_bulk's_if_all_states_had_one_lifetime": 0.605}, "[001]": {"in_quanta_of_2e2_over_h_per_nm_of_width": 57.5, "per_area_of_the_cross_section_per_fOhm_m2": 1.49, "the_bulk's_per_fOhm_m2": 2.33, "over_the_bulk's": 0.639, "quanta_with_the_chemical_potential_shifted_by_eV": {"-0.2": 48.1, "-0.1": 52.4, "+0.1": 62.5, "+0.2": 69.6}, "conductivity_over_the_bulk's_if_all_states_had_one_lifetime": 0.415}}, "density_of_states_at_the_chemical_potential_per_eV_and_atom_of_the_conductor": 1.53, "the_bulk's_density_of_states": 1.38, "work_function_eV": 4.42, "excess_energy_eV_per_atom": 0.126, "excess_energy_per_nominal_surface_J_m2": 2.11, "moments_in_the_atoms'_spheres_muB": "none"}, "PBEsol+SOC": {"lengths_scaled_by": 0.9935, "ballistic_conductance_along": {"[1-10]": {"in_quanta_of_2e2_over_h_per_nm_of_width": 62.3, "per_area_of_the_cross_section_per_fOhm_m2": 1.64, "the_bulk's_per_fOhm_m2": 2.28, "over_the_bulk's": 0.719, "quanta_with_the_chemical_potential_shifted_by_eV": {"-0.2": 61.0, "-0.1": 61.3, "+0.1": 62.9, "+0.2": 65.7}, "conductivity_over_the_bulk's_if_all_states_had_one_lifetime": 0.559}, "[001]": {"in_quanta_of_2e2_over_h_per_nm_of_width": 51.8, "per_area_of_the_cross_section_per_fOhm_m2": 1.36, "the_bulk's_per_fOhm_m2": 2.35, "over_the_bulk's": 0.582, "quanta_with_the_chemical_potential_shifted_by_eV": {"-0.2": 46.0, "-0.1": 48.5, "+0.1": 54.2, "+0.2": 58.6}, "conductivity_over_the_bulk's_if_all_states_had_one_lifetime": 0.35}}, "density_of_states_at_the_chemical_potential_per_eV_and_atom_of_the_conductor": 1.37, "the_bulk's_density_of_states": 1.24}}, "agreement_on_the_conductance_per_area": {"[1-10]": {"range_across_methods_as_percent_of_their_mean": 8, "it_is": "below the bulk's in every method"}, "[001]": {"range_across_methods_as_percent_of_their_mean": 12, "it_is": "below the bulk's in every method"}}, "inside_the_film": {"about": "In r²SCAN. The shares of the conductance along [1-10] weigh each state by its projections on the atoms' spheres, which favour d orbitals.", "layers": 22, "spacings_of_the_top_layers_in_the_bulk_and_here_A": [[1.345, 1.198], [1.345, 1.394], [1.345, 1.351]], "percent_of_the_conductance_by_layer_from_the_top": [["Rh", 4.8], ["Rh", 4.6], ["Rh", 4.3], ["Rh", 4.8], ["Rh", 4.4], ["Rh", 4.4], ["Rh", 4.7], ["Rh", 4.4], ["Rh", 4.5], ["Rh", 4.7], ["Rh", 4.5], ["Rh", 4.5], ["Rh", 4.7], ["Rh", 4.5], ["Rh", 4.4], ["Rh", 4.7], ["Rh", 4.4], ["Rh", 4.4], ["Rh", 4.8], ["Rh", 4.3], ["Rh", 4.6], ["Rh", 4.8]], "surface_states": {"about": "States with over three quarters of their weight within 5 Å of the outermost atoms. We haven't tested which of them are topological.", "percent_of_the_conductance": 2, "percent_of_the_atoms_that_lie_there": 36}}, "structure_in_r²SCAN": {"repeat_A": [[2.6902, 0.0, 0.0], [0.0, 3.8045, 0.0]], "currents'_directions": {"[1-10]": [1.0, 0.0, 0.0], "[001]": [0.0, 1.0, 0.0]}, "atoms_A": [["Rh", 1.345, 1.902, 7.588], ["Rh", 0.0, 0.0, 8.787], ["Rh", 1.345, 1.902, 10.181], ["Rh", 0.0, 0.0, 11.532], ["Rh", 1.345, 1.902, 12.844], ["Rh", 0.0, 0.0, 14.2], ["Rh", 1.345, 1.902, 15.553], ["Rh", 0.0, 0.0, 16.885], ["Rh", 1.345, 1.902, 18.238], ["Rh", 0.0, 0.0, 19.585], ["Rh", 1.345, 1.902, 20.924], ["Rh", 0.0, 0.0, 22.276], ["Rh", 1.345, 1.902, 23.615], ["Rh", 0.0, 0.0, 24.962], ["Rh", 1.345, 1.902, 26.315], ["Rh", 0.0, 0.0, 27.647], ["Rh", 1.345, 1.902, 29.0], ["Rh", 0.0, 0.0, 30.356], ["Rh", 1.345, 1.902, 31.668], ["Rh", 0.0, 0.0, 33.019], ["Rh", 1.345, 1.902, 34.413], ["Rh", 0.0, 0.0, 35.612]], "their_moments_muB": [0.76, 0.45, 0.03, 0.02, 0.01, -0.03, -0.03, -0.01, 0.0, 0.01, 0.04, 0.04, 0.01, 0.0, -0.01, -0.03, -0.03, 0.01, 0.02, 0.03, 0.45, 0.76]}, "notes_on_the_results": {"doubts": ["It has moments in r²SCAN, unlike the bulk in these runs. r²SCAN tends to overestimate a metal's moments, so they may be too large or spurious.", "The methods differ by over half on the largest moment, which is part of their spread."]}, "run_times": ["r²SCAN relaxation of a bulk crystal, in VASP, 2 runs (1 atoms): 15 to 30 s each on 16 vCPUs (AMD EPYC).", "r²SCAN bands of a bulk crystal, in VASP (1 atoms): 231 s on 16 vCPUs (Intel Xeon).", "PBEsol relaxation of a bulk crystal, in VASP, 2 runs (1 atoms): 5 to 12 s each on 16 vCPUs (AMD EPYC).", "PBEsol bands of a bulk crystal, in VASP (1 atoms): 99 s on 16 vCPUs (AMD EPYC).", "RPBE relaxation of a bulk crystal, in VASP, 2 runs (1 atoms): 14 to 16 s each on 16 vCPUs (AMD EPYC).", "RPBE bands of a bulk crystal, in VASP (1 atoms): 103 s on 16 vCPUs (AMD EPYC).", "PBEsol bands with spin–orbit coupling of a bulk crystal, in VASP (1 atoms): 323 s on 16 vCPUs (AMD EPYC).", "PBEsol relaxation of a film, in VASP, 2 runs (22 atoms): 2,464 to 3,879 s each on 16 vCPUs (AMD EPYC, Intel Xeon).", "r²SCAN relaxation of a film, in VASP, 2 runs (22 atoms): 8,131 to 8,551 s each on 16 vCPUs (AMD EPYC, Intel Xeon).", "r²SCAN single point of a film, in VASP, 3 runs (22 atoms): 8,370 to 19,451 s each on 16 vCPUs (AMD EPYC).", "r²SCAN bands of a film, in VASP (22 atoms): 19,830 s on 16 vCPUs (Intel Xeon).", "r²SCAN single point of a bulk crystal, in VASP (1 atoms): 80 s on 16 vCPUs (AMD EPYC).", "PBEsol bands of a film, in VASP (22 atoms): 6,814 s on 16 vCPUs (Intel Xeon).", "PBEsol single point of a film, in VASP (22 atoms): 5,789 s on 16 vCPUs (AMD EPYC).", "PBEsol single point of a bulk crystal, in VASP (1 atoms): 42 s on 16 vCPUs (Intel Xeon).", "RPBE bands of a film, in VASP (22 atoms): 11,402 s on 16 vCPUs (AMD EPYC).", "RPBE single point of a film, in VASP (22 atoms): 10,077 s on 16 vCPUs (AMD EPYC).", "RPBE single point of a bulk crystal, in VASP (1 atoms): 30 s on 16 vCPUs (AMD EPYC).", "PBEsol bands with spin–orbit coupling of a film, in VASP (22 atoms): 11,539 s on 16 vCPUs (AMD EPYC)."]}